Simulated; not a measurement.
{"formula": "ScNbCoRu", "space_group": "F-43m", "property": "plasma frequency and Fermi velocity", "method": {"name": "r²SCAN", "program": "The DFT code and BoltzTraP2 26.3.1", "known_error": "In our tests on 28 metals, its plasma frequencies missed the measured ones by 13% in the median and were mostly too high, most of all in the magnets Fe and FeSn, at 1.7 and 2.6 times the measured."}, "notes": ["BoltzTraP2 interpolated the bands from 120 irreducible k-points. The sums over the Fermi surface are at 300 K, without spin–orbit coupling. The plasma frequency is Drude's, unscreened. All electrons are taken to have one mean free path λ, which isn't calculated. Correlations that make electrons heavier are left out.", "These are the figures of the magnetic order that is given, and can change much with that order.", "The remaining notes are on the crystal's structure and ground state.", "r²SCAN puts the magnetic metals Cr, Fe and Co too low in energy beside many of their compounds, so one that has been made can seem unstable, most of all where that element is among its competing phases.", "r²SCAN can give a metal moments that are too large, or that the real one lacks, and can choose the wrong order."], "structure": {"cell": {"a": 6.287}, "sites": [["Sc", "4a", 0, 0, 0], ["Nb", "4b", 0.5, 0.5, 0.5], ["Co", "4c", 0.25, 0.25, 0.25], ["Ru", "4d", 0.75, 0.75, 0.75]], "relaxed_in": "r²SCAN", "starting_structure": "a calculated one from the Alexandria database"}, "values": {"plasma_frequency_eV": 3.16, "rms_fermi_velocity_1e5_m_per_s": 4.01, "resistivity_times_mean_free_path_1e-16_ohm_m2": 21.0, "spin_polarisation_of_current_percent": 54}, "ground_state": {"method": "r²SCAN", "program": "dft", "energy_above_hull_meV_per_atom": 42, "magnetic_order": "ferromagnetic"}, "notes_on_the_results": {"notes": ["The mean plasma frequency is 2.77 eV for the majority spin and 1.52 eV for the minority spin, which add in squares. In these sums the two spins have 0.33 and 0.04 states per eV and atom, with root-mean-square velocities of 3.71 and 6.14 × 10⁵ m/s. With one relaxation time, the current's spin polarisation is 54%, in favour of the majority spin."]}, "run_times": {"this_property": ["r²SCAN single point with band energies, 2 runs (4 atoms, 3,456 k-points, spin-polarised): 33 s (bands at 56 k-points) and 38 s (bands at 120 k-points) on 4 vCPUs (Intel Xeon).", "r²SCAN single point with band energies (4 atoms, 3,456 k-points, bands at 320 k-points, spin-polarised): 22 s on 16 vCPUs (Intel Xeon).", "BoltzTraP2, band interpolation and Boltzmann transport, 2 runs (4 atoms, 6 bands): 5 s (56 irreducible k-points) and 5 s (120 irreducible k-points) on 4 vCPUs (AMD EPYC).", "Together these used 11 vCPU-minutes."]}}